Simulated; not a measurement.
{"formula": "RbIO4", "space_group": "I4_1/a", "property": "point defect", "of": {"defect": "O vacancy"}, "method": {"name": "DD-RSH-CAM supercell at one k-point, with the atoms held where r²SCAN left them after a search in PBEsol, and corrected for its size", "program": "VASP 6.6.1, with our DFT code for the band gap and the permittivities, and pydefect 0.10.1 for the correction", "known_error": "Seven anion vacancies' levels were 0.2 eV from measured ones on average."}, "notes": ["Charges from +2 to 0 were calculated, in a supercell of 60 atoms whose images lie 11.4 Å apart. There, at one mean-value k-point, away from Γ, VASP relaxed five defect structures with PBEsol, and then, with r²SCAN, the best at each charge that the defect held. A relaxation stops, often at its first step in the second functional, once it is predicted to gain under 4 meV more in the first or 8 meV in the second, and that gain is counted. One that runs out of steps may have up to 50 meV left. The size correction (after Kumagai and Oba) uses a static permittivity of 4.9 to 5.6 by axis.", "VASP then ran DD-RSH-CAM on three of the defect's structures and on the perfect cell, with the atoms held. Those are the states that were stable in r²SCAN or might become so, and the hybrid hasn't tested any other charge. The valence-band top is the perfect cell's highest level, moved by r²SCAN's step from its k-point to the true top, and the gap of 7.8 eV is DD-RSH-CAM's by our DFT code. These values leave out spin–orbit coupling, which hardly changes the ground state's gap. DD-RSH-CAM's share of exact exchange falls from 100% at short range to 39% at long range, which is the inverse of the crystal's electronic permittivity, and is half way between at 0.4 Å.", "The remaining notes are on the crystal's structure and ground state.", "The gap in r²SCAN is typically 20 to 30% too narrow, by our tests."], "caution": "Some of these results are doubtful; see the notes after them.", "values": {"host_band_gap_eV": 7.77, "stable_charges": [1, 0], "further_charges_may_be_stable": true, "transition_levels": [{"charges": "+1/0", "above_valence_band_eV": 2.79, "below_conduction_band_eV": 4.98}]}, "structure": {"origin_choice": 2, "cell": {"a": 5.954, "c": 12.894}, "sites": [["Rb", "4a", 0, 0.25, 0.125], ["I", "4b", 0, 0.25, 0.625], ["O", "16f", 0.1263, 0.0386, 0.7027]], "relaxed_in": "r²SCAN", "starting_structure": "a measured one from the Crystallography Open Database"}, "ground_state": {"method": "r²SCAN", "program": "our DFT code", "energy_above_hull_meV_per_atom": 93, "magnetic_order": "none"}, "notes_on_the_results": {"notes": ["As the Fermi level rises through the gap, the defect's charge goes from +1 to 0. (+1/0) lies 2.79 eV above the valence-band top and 4.98 eV below the conduction-band bottom. No negative state was found to be stable in the gap.", "Counting from the valence-band top, the study from r²SCAN's energies, in HSE06's gap of 4.6 eV, has (+1/0) at 1.21 eV. That puts (+1/0) 3.35 eV below HSE06's conduction-band bottom.", "At a charge of +1, with one unpaired electron and 73% of the atoms' spin on one O, its nearest I (at first 1.78 Å away) moves about 0.15 Å outwards. At a charge of 0, its nearest I (at first 1.78 Å away) moves by under 0.05 Å on average.", "At a charge of +1, DD-RSH-CAM leaves a force of 3.8 eV/Å, net of any in the perfect cell, on an atom, so that state might gain up to some tenths of an eV by relaxing.", "No run was made at a negative charge, since the search stops where PBEsol shows no level of the defect's own for more electrons, so such a state isn't ruled out.", "In the study in r²SCAN, the last hole at a charge of +1 is bound hardly more deeply, if at all, than one that traps itself in the perfect crystal, which gains 1.09 eV with its self-interaction avoided. So it may belong or pass to the host, and that charge may not be stable. In our tests on nine oxides of Zn, Cd or main-group metals, DD-RSH-CAM's gap was always wider than the measured one, by 0.7 eV on average. So this gap may be too wide, and levels may lie nearer one edge or both than is given."]}, "run_times": {"this_property": ["Our DFT code, r²SCAN DFPT permittivity and Born charges with their ground state (12 atoms, 36 k-points, further k-points of its own for the field's response): 13 s on 16 vCPUs (AMD EPYC).", "Our DFT code, RPA@r²SCAN dielectric matrix at one q-point with its ground state (12 atoms, 4 k-points, 954 empty bands, 150 eV screening cutoff): 48 s on 16 vCPUs (Intel Xeon).", "Our DFT code, DD-RSH-CAM single point (12 atoms, 32 k-points): 21 s on 16 vCPUs (AMD EPYC).", "Our DFT code, DD-RSH-CAM's screened stand-in single point with band energies (12 atoms, 32 k-points, bands at 1 k-point): 43 s on 16 vCPUs (Intel Xeon).", "Our DFT code, r²SCAN single point (12 atoms, 36 k-points): 10 s on 4 vCPUs (Intel Xeon).", "Our DFT code, HSE06 single point with band energies (12 atoms, 32 k-points, bands at 1 k-point): 41 s on 16 vCPUs (Intel Xeon).", "Our DFT code, r²SCAN single point with band energies (12 atoms, 75 k-points, bands at 4 k-points): 18 s on 4 vCPUs (Intel Xeon).", "Our DFT code, r²SCAN DFPT Γ-point phonons, permittivity and Born charges with their ground state (12 atoms, 36 k-points, further k-points of its own for the field's response): 31 s on 16 vCPUs (Intel Xeon).", "pydefect, finite-size charge corrections, 8 runs: 2 s each on 4 vCPUs, summing to 16 s.", "Its runs, timed or not, include those on the perfect crystal, and the semilocal search for the defect's structures."]}}